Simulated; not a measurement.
{"formula": "Y2Mo3O12", "space_group": "Pba2", "property": "spin–orbit splittings at the band edges", "method": {"name": "r²SCAN with spin–orbit coupling", "program": "dft", "known_error": "In our tests on 11 semiconductors with no atom heavier than tellurium, r²SCAN's split-off energies were typically 5% under the measured ones (in Carrier and Wei, arXiv:cond-mat/0403409), while its gaps are usually too narrow, and its spin splittings have had only one test against measurement (Sakano et al., arXiv:1205.3005)."}, "notes": ["The bands, and so the gap, were made self-consistent with spin–orbit coupling, with no atom moved.", "Coordinates of k are in the reciprocal axes of the conventional cell.", "The remaining notes are on the crystal's structure and ground state.", "A real form can lie above another if it is made at high pressure or temperature. DFT can also misrank two forms, as r²SCAN puts rutile above anatase, and hcp Co above bcc.", "In a wide-gap oxide of Ti, V, Nb, Ta, Mo or W, the gap in r²SCAN is typically 0 to 15% below the measured edge of absorption, by our tests."], "caution": "The crystal's structure or ground state is in some doubt; see the notes after the results.", "structure": {"cell": {"a": 10.319, "b": 10.353, "c": 10.601}, "sites": [["Y", "4c", 0.0067, 0.1876, 0], ["Y", "4c", 0.1878, 0.5038, 0.4744], ["Mo", "4c", 0.0026, 0.7937, 0.38], ["Mo", "4c", 0.205, 0.5119, 0.0936], ["Mo", "4c", 0.2422, 0.7563, 0.7368], ["O", "4c", 0.0065, 0.3726, 0.4284], ["O", "4c", 0.0224, 0.1951, 0.2166], ["O", "4c", 0.1188, 0.1168, 0.4566], ["O", "4c", 0.1141, 0.3854, 0.0278], ["O", "4c", 0.122, 0.8291, 0.8306], ["O", "4c", 0.1279, 0.9945, 0.0476], ["O", "4c", 0.1446, 0.1807, 0.837], ["O", "4c", 0.1546, 0.665, 0.0419], ["O", "4c", 0.1589, 0.8475, 0.4185], ["O", "4c", 0.1695, 0.6421, 0.6363], ["O", "4c", 0.1823, 0.3746, 0.6427], ["O", "4c", 0.1921, 0.5105, 0.2583]], "relaxed_in": "r²SCAN", "starting_structure": "a measured one from the Crystallography Open Database"}, "values": {"r²SCAN_gap_without_the_coupling_eV": 3.98, "r²SCAN_gap_with_the_coupling_eV": 3.98, "valence_top_at": "near k = (0, 0.42, 0.5)", "conduction_bottom_at": "Γ", "valence_spin_splitting_meV": 4, "valence_spin_splitting_coefficient_α_eV_Å": "under 0.05", "conduction_spin_splitting_meV": 0, "conduction_spin_splitting_coefficient_α_eV_Å": "under 0.05"}, "measured": ["Measured on Y2Mo3O12 (phase not stated): optical gap 4.1 eV (undoped, sol-gel sample, absorbs water, optical absorption)."], "ground_state": {"method": "r²SCAN", "program": "dft", "energy_above_hull_meV_per_atom": 7, "magnetic_order": "none"}, "notes_on_the_results": {"notes": ["Without the coupling, neither edge is a threefold level that lies clear of the other bands, so no split-off energy is given.", "Spins at the valence edge: the band's two branches lie 3.8 meV apart. The edge lies 0.051 Å⁻¹ from the zone-boundary point k = (0, 0.5, 0.5), where time reversal makes them meet, and under 1 meV higher than the band there. Near that point they have no splitting that is linear in k, or one with a coefficient under 0.05 eV Å. The fit gives about 0.037, which is too small to be resolved here.", "Spins at the conduction edge: the band's two branches lie within 1 meV of each other. Near Γ they have no splitting that is linear in k, or one with a coefficient under 0.05 eV Å. The fit gives about 0.008, which is too small to be resolved here.", "The remaining notes are on the crystal's structure and ground state.", "The crystal lies 7 meV per atom above another structure of this formula, one built by analogy with a form of Sm₂Mo₃O₁₂, in space group C2/c."]}, "run_times": {"this_property": ["r²SCAN+SOC single point with band energies (68 atoms, 3×3×3 k-mesh, with a search for the band edges over many further k-points): 17 min on 16 vCPUs (AMD EPYC)."]}}